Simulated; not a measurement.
{"formula": "Zr(PO4)F", "space_group": "C2/c", "property": "point defect", "of": {"defect": "Al on Zr's site"}, "method": {"name": "HSE06 supercell at one k-point, with the atoms held where r²SCAN left them after a search in PBEsol, and corrected for its size", "program": "VASP 6.6.1, with our DFT code for the band gap and the permittivities, and pydefect 0.10.1 for the correction", "known_error": "Only two deep acceptors' levels were checked, which were 0.06 and 0.13 eV deeper than measured; it binds localised holes less deeply than our study in r²SCAN, by up to 2 eV in the widest gaps."}, "notes": ["Charges from +1 to −1 were calculated, in a supercell of 70 atoms whose images lie 10.7 Å apart. There, at one mean-value k-point, away from Γ, VASP relaxed eight defect structures with PBEsol, and then, with r²SCAN, the best at each charge that the defect held. A relaxation stops, often at its first step in the second functional, once it is predicted to gain under 4 meV more in the first or 8 meV in the second, and that gain is counted. One that runs out of steps may have up to 50 meV left. The size correction (after Kumagai and Oba) uses a static permittivity of 7.9 to 10.6 by axis.", "Only the nearest neighbours are listed, so longer bonds may be left out.", "The remaining notes are on the crystal's structure and ground state.", "The gap in r²SCAN is typically 20 to 30% too narrow, by our tests."], "caution": "Some of these results are doubtful; see the notes after them.", "values": {"host_band_gap_eV": 6.13, "stable_charges": [0, -1], "further_charges_may_be_stable": true, "transition_levels": [{"charges": "0/-1", "above_valence_band_eV": 0.99, "below_conduction_band_eV": 5.14}]}, "structure": {"cell": {"a": 7.717, "b": 7.373, "c": 7.715, "beta": 117.81}, "sites": [["Zr", "4c", 0.25, 0.25, 0], ["P", "4e", 0, 0.1303, 0.25], ["O", "8f", 0.0978, 0.2494, 0.1585], ["O", "8f", 0.1553, 0.0084, 0.408], ["F", "4e", 0, 0.6632, 0.25]], "relaxed_in": "r²SCAN", "starting_structure": "a guess, made by putting other elements into another crystal's structure, and relaxing or resizing it with learned potentials"}, "ground_state": {"method": "r²SCAN", "program": "our DFT code", "energy_above_hull_meV_per_atom": 7, "magnetic_order": "none"}, "notes_on_the_results": {"notes": ["VASP then ran HSE06 on two of the defect's structures and on the perfect cell, with the atoms held. Those are the states that were stable in r²SCAN or might become so, and the hybrid hasn't tested any other charge. The valence-band top is the perfect cell's highest level, moved by r²SCAN's step from its k-point to the true top, and the gap of 6.1 eV is HSE06's by our DFT code.", "As the Fermi level rises through the gap, the defect's charge goes from 0 to −1. (0/−1) lies 0.99 eV above the valence-band top and 5.14 eV below the conduction-band bottom. No positive state was found to be stable in the gap (but no starting structure put a second hole into the first one's distortion).", "Counting from the valence-band top, the study from r²SCAN's energies, in the same gap, has (0/−1) at 1.83 eV. That study's energy at a charge of 0 isn't plain r²SCAN's, whose self-interaction tends to spread a carrier. The trapped hole's energy is taken from its orbital, as calculated in the same structure without that carrier.", "At a charge of −1, it has 4 O at 1.85 to 1.92 Å and 2 F at 1.93 Å, where Zr had 4 O at 2.05 Å and 2 F at 2.09 Å. At a charge of 0, with one unpaired electron and 68% of the atoms' spin on one O, it has 4 O at 1.82 to 2.18 Å and 2 F at 1.90 Å, where Zr had 4 O at 2.05 Å and 2 F at 2.09 Å.", "With self-interaction taken out, the study in r²SCAN traps a hole 1.83 eV from the valence-band top, at a charge of 0. Methods can differ by half an eV or more on such a carrier, even on one structure.", "HSE06 often makes so wide a gap too narrow, by a few tenths of an eV or, in the widest, by over 2 eV, so levels may lie further from one edge or both than is given, and one just inside the true gap may be missed."]}, "run_times": {"this_property": ["Our DFT code, r²SCAN single point (14 atoms, 45 k-points): 8 s on 4 vCPUs (Intel Xeon).", "Our DFT code, HSE06 single point with band energies (14 atoms, 45 k-points, bands at 5 k-points): 53 s on 16 vCPUs (Intel Xeon).", "Our DFT code, r²SCAN single point with band energies (14 atoms, 96 k-points, bands at 4 k-points): 11 s on 4 vCPUs (Intel Xeon).", "Our DFT code, r²SCAN DFPT Γ-point phonons, permittivity and Born charges with their ground state (14 atoms, 45 k-points, further k-points of its own for the field's response): 35 s on 16 vCPUs (Intel Xeon).", "pydefect, finite-size charge corrections, 19 runs: 2 to 3 s each on 4 vCPUs, summing to 50 s.", "Its runs, timed or not, include those on the perfect crystal, and the semilocal search for the defect's structures."]}}